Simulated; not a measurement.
{"formula": "TiNi4P2", "space_group": "P4_2/mnm", "property": "magnetocrystalline anisotropy and orbital moments", "method": {"name": "r²SCAN with spin–orbit coupling, in the projected form, by second variation, summed by tetrahedra, without the spins' canting", "program": "dft", "known_error": "On 20 ferromagnetic metals in our tests, given their measured structures and orders, it had the measured easy direction for 16 and the anisotropy constant within a factor of two for 10, but another order can reverse its sign. r²SCAN has no unique form for spins that can tilt. On 60 random magnets with small cells, in the DFT code but with smearing, older PAW data and coarser k-meshes, the spin–orbit part in its multicollinear form, which we trust less, differed from the projected form's by a median of 21%, and had the other sign for 6."}, "notes": ["The anisotropy is for 0 K, and includes the dipolar energy. We haven't tested the orbital moments against measurements."], "caution": "The crystal's structure or ground state is in some doubt; see the notes after the results.", "values": {"anisotropy_constant_MJ_per_m3": -0.069, "anisotropy_energy_meV_per_magnetic_atom": -0.035, "easy_plane_at_right_angles_to": "c", "direction_is_clear_of_the_k_point_error": true, "spin_magnetisation_T": 0.11, "orbital_moments_μB": {"spins along c": {"Ti": 0.006, "Ni": 0.004}, "spins along a": {"Ti": 0.001, "Ni": 0.006}}}, "structure": {"cell": {"a": 6.785, "c": 3.506}, "sites": [["Ti", "2a", 0, 0, 0], ["Ni", "8i", 0.1694, 0.581, 0], ["P", "4f", 0.2778, 0.2778, 0]], "relaxed_in": "r²SCAN", "starting_structure": "a calculated one, made by putting other elements into a structure from the Materials Project or the Crystallography Open Database and relaxing it with the learned potential PET-OMat"}, "ground_state": {"method": "r²SCAN", "program": "dft", "energy_above_hull_meV_per_atom": 15, "magnetic_order": "ferromagnetic"}, "notes_on_the_results": {"notes": ["Spin–orbit coupling is added to the collinear state by second variation. In r²SCAN the spin moments within atomic spheres are Ti 0.31, Ni 0.10 μB.", "The spins lie in the plane at right angles to c. Along c they cost 0.0348 meV per magnetic atom more, so K = −0.069 MJ/m³, to within about 0.016 from the k-points and how they are summed.", "In meV per magnetic atom, the energy along a less that along c is made of −0.0311 from spin–orbit coupling in second variation with smearing, −0.0038 from removing the smearing and +0.0001 from the dipolar fields between the atoms (without a sample's shape). Half the change in each element's spin–orbit energy is Ti −0.0038, Ni −0.0247, P −0.0019. That splits what two elements cause together equally between them, and would add up to the first part if second order were exact.", "Orbital moments are means over a site's atoms, projected on orthogonalised (Löwdin) atomic orbitals, in second variation, and positive where parallel to the atom's spin.", "The anisotropy field 2|K|/M would be 1.61 T, but no field, magnetic hardness or energy product is given as a value where μ₀M is under 0.2 T.", "The dipolar part is summed over the spin density of the run without spin–orbit coupling. It leaves out each atom's field on itself, taking an atom to be all the points that lie nearest to it. With touching spheres as the atoms, it would be +0.0003 meV per magnetic atom, in place of +0.0001.", "In its projected form, r²SCAN sees the spin density only along the direction that is being tested, so a tilt of the spins away from that direction has no exchange field. Symmetry lets the spins cant when they lie along some of these directions. The projected form leaves out the energy of that canting, which can exceed the whole anisotropy, and reverse its sign.", "The finest k-mesh has 2,048 points. The directions' energies are summed on it by tetrahedra, which have no smearing but converge more slowly with the k-mesh. The density, the spin and orbital moments and the elements' shares have a Gaussian smearing of 0.1 eV. The PAW data and the cutoff, of 528 eV, are the defaults of the DFT code.", "The remaining notes are on the crystal's structure and ground state.", "DFT often gives a metal weak moments that the real one lacks, so this one's may not be real."]}, "run_times": {"this_property": ["r²SCAN single point (14 atoms, 256 k-points, spin-polarised): 49 s on 4 vCPUs (Intel Xeon).", "NumPy and SciPy, dipolar sum over the spin density: 10 s on 4 vCPUs (Intel Xeon).", "r²SCAN single point with force-theorem magnetic anisotropy, continued from the converged state (14 atoms, 256 k-points, 2,048-point k-mesh for the non-self-consistent bands, spin-polarised): 8.4 min on 4 vCPUs (Intel Xeon).", "Together these used 37 vCPU-minutes."]}}